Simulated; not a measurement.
{"formula": "MgHgO2", "space_group": "R-3m", "property": "surface energy and band edges", "of": {"face": "(0 1 -1 2)", "termination": "O, with MgHg at 0.58 Å beneath it as cut"}, "method": {"name": "r²SCAN on a slab, with HSE06 for the band edges that are marked so", "program": "dft", "known_error": "In our tests on ten faces, ionisation energies were on average 0.4 eV off in HSE06 and 0.8 in r²SCAN, and up to 1.1 and 1.7 too low (MgO), and seven faces' affinities 0.3 and 0.4 eV off on average, and up to 0.9 and 1.2; the surface energy is untested."}, "notes": ["The cut breaks 9.9 Mg–O (2.12 Å) bonds per nm², for the two new faces together.", "The slab is bare and stoichiometric. A learned potential (PET-OMat) chose its cut and starting positions, from which r²SCAN relaxed it, with its middle held. A reconstruction may have been missed.", "The remaining notes are on the crystal's structure and ground state.", "The gap in r²SCAN is typically 20 to 30% too narrow, by our tests.", "With spin–orbit coupling a gap in r²SCAN is usually too narrow, so it needn't be nearer the real one than the gap without."], "structure": {"cell": {"a": 3.199, "c": 18.042}, "sites": [["Mg", "3a", 0, 0, 0], ["Hg", "3b", 0, 0, 0.5], ["O", "6c", 0, 0, 0.3905]], "relaxed_in": "r²SCAN", "starting_structure": "a calculated one, made by putting other elements into a structure from the Materials Project or the Crystallography Open Database and relaxing it with the learned potential PET-OMat", "slab": {"atoms": 32, "thickness_A": 21.2, "surface_cell": {"a": 3.2, "b": 6.29, "gamma": 90.0}}}, "values": {"surface_energy_J_per_m2": 0.51, "ionisation_energy_eV": 6.08, "electron_affinity_eV": 3.68, "ionisation_energy_hse06_eV": 6.78, "electron_affinity_hse06_eV": 3.57, "gap_at_face_eV": 2.4, "tensile_surface_stress_averaged_over_directions_N_per_m": 0.0, "outer_atoms_move_out_from_slab_middle_A": {"O": -0.15}}, "ground_state": {"method": "r²SCAN", "program": "dft", "energy_above_hull_meV_per_atom": 0, "magnetic_order": "none"}, "notes_on_the_results": {"notes": ["The values leave out spin–orbit coupling, which takes the crystal's gap from 2.40 to 2.27 eV, and can move both band edges."]}, "run_times": {"this_property": ["The learned potential PET-OMat, first guess at the structure, which DFT may not use (4 atoms): 10 s on 4 vCPUs (AMD EPYC).", "The learned potential PET-OMat, screening and relaxations of candidate slabs, 3 runs (at most 128 atoms): from 41 s (1 face) to 3.0 min (12 faces) on 16 vCPUs (AMD EPYC), summing to 4.6 min.", "r²SCAN relaxation in a fixed cell, 6 runs (cell with vacuum): from 6 s (24 atoms, 18 k-points, 5 steps) to 21 s (48 atoms, 9 k-points, 5 steps) on 16 vCPUs (AMD EPYC), summing to 71 s.", "r²SCAN single point, 8 runs: from 5 s (4 atoms, 280 k-points) to 54 s (28 atoms, 16 k-points, cell with vacuum) on 4 vCPUs, summing to 2.9 min.", "r²SCAN single point, 4 runs (cell with vacuum): from 9 s (32 atoms, 12 k-points) to 21 s (48 atoms, 12 k-points) on 16 vCPUs (AMD EPYC), summing to 62 s.", "r²SCAN single point with band energies, 3 runs (cell with vacuum): from 18 s (32 atoms, 28 k-points, bands at 28 k-points) to 41 s (44 atoms, 16 k-points, bands at 29 k-points) on 16 vCPUs (AMD EPYC), summing to 94 s.", "r²SCAN single point with band energies (4 atoms, 196 k-points, bands at 1 k-point): 6 s on 4 vCPUs (AMD EPYC).", "HSE06 single point with band energies (4 atoms, 196 k-points, bands at 3 k-points): 6 s on 16 vCPUs (AMD EPYC).", "HSE06 single point, 3 runs (cell with vacuum): from 77 s (24 atoms, 8 k-points) to 4.3 min (32 atoms, 6 k-points) on 16 vCPUs (AMD EPYC), summing to 7.3 min.", "Together these used 4.4 vCPU-hours.", "These runs were for 3 cuts of its faces together."]}}